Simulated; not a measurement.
{"formula": "La2IrInC", "space_group": "P4/mmm", "property": "Mössbauer parameters", "of": {"nucleus": "193Ir"}, "method": {"name": "r²SCAN", "program": "dft", "known_error": "These runs use's own PAW data, which differ from the ground state's."}, "notes": ["Spin–orbit coupling is left out, which can move the gradients at and beside Ir and In. In our tests it moved some heavy elements' by next to nothing, and Bi's in Bi₂Se₃ by over half."], "structure": {"cell": {"a": 5.499, "c": 3.885}, "sites": [["La", "2e", 0, 0.5, 0.5], ["Ir", "1a", 0, 0, 0], ["In", "1c", 0.5, 0.5, 0], ["C", "1b", 0, 0, 0.5]], "relaxed_in": "r²SCAN", "starting_structure": "a calculated one from the Alexandria database"}, "values": {"sites": {"Ir": {"isomer_shift_mm_per_s": 1.34, "quadrupole_splitting_mm_per_s": -10.66, "Vzz_1e21_V_per_m2": -69.1, "asymmetry": 0, "Vzz_axis": "along c (towards a neighbouring C)"}}}, "ground_state": {"method": "r²SCAN", "program": "dft", "energy_above_hull_meV_per_atom": 83, "magnetic_order": "none"}, "notes_on_the_results": {"notes": ["The parameters are for atoms at rest. Velocities are for the γ ray of 73 keV. The splitting has the sign of eQVzz, for the ground level's tabulated quadrupole moment Q of +751 mb (Stone, IAEA, INDC(NDS)-0833, 2021).", "By Löwdin's projections in the DFT code, Ir's d orbitals hold 7.73 electrons, and dxy + dx²−y² − (dxz + dyz)/2 − dz² is +0.63, with z along the axis of Vzz. These counts move charge from anions to cations, so they compare only between sites with like neighbours, and to about 0.03 electron. A positive imbalance makes Vzz more positive, but uneven p orbitals, which aren't counted, often outweigh it.", "The isomer shift is against Ir metal, from the density at the nucleus by a straight line that is fitted to the measured shifts of 7 sites. So few sites make the known error itself unsure, and five of them are complex ions, which we calculated in salts of our own choice."]}, "run_times": {"this_property": ["r²SCAN single point with electric field gradients (5 atoms, 3,328 k-points): 44 s on 4 vCPUs (Intel Xeon).", "r²SCAN single point with electric field gradients on a coarser k-mesh as a check (5 atoms, 1,568 k-points): 23 s on 4 vCPUs (Intel Xeon).", "r²SCAN single point (5 atoms, 784 k-points): 10 s on 4 vCPUs (AMD EPYC).", "Together these used 5.1 vCPU-minutes."]}}